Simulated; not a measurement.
{"formula": "AgCu2PS4", "space_group": "I-42m", "property": "large polarons", "method": {"name": "r²SCAN, by Fröhlich's model and Feynman's solution of it, from the band masses, the Born charges and the vibrations at Γ", "program": "dft", "known_error": "In our tests on six simple semiconductors and halides, the electrons' coupling lay within 20% of the value that follows from measurements in five (listed by Devreese, arXiv:cond-mat/0004497) and was half of it in CuCl (whose measured phonon we took from memory), and holes, edges of d or f bands and compounds of Pb, Bi or Po weren't tested."}, "notes": ["Masses are in electron masses, at the polar phonons' energy from each band edge, and α is the Fröhlich coupling. The model leaves out short-range forces, which can trap a carrier whatever its α.", "Here k is in the reciprocal vectors of the cell that is given.", "The remaining notes are on the crystal's structure and ground state.", "r²SCAN puts Cu's and Ag's filled d levels too high, so such a compound's gap is typically 0.6 to 1.1 eV too narrow, and can close."], "structure": {"cell": {"a": 5.503, "c": 9.73}, "sites": [["Ag", "2a", 0, 0, 0], ["Cu", "4d", 0, 0.5, 0.25], ["P", "2b", 0, 0, 0.5], ["S", "8i", 0.2139, 0.2139, 0.3722]], "relaxed_in": "r²SCAN", "starting_structure": "a calculated one from the Alexandria database"}, "values": {"electron_frohlich_coupling": 0.261, "electron_polaron_binding_meV": 8.8, "electron_polaron_mass_m_e": 0.25, "hole_frohlich_coupling": 0.472, "hole_polaron_binding_meV": 16, "hole_polaron_mass_m_e": 0.82, "mean_longitudinal_polar_phonon_meV": 34}, "ground_state": {"method": "r²SCAN", "program": "dft", "energy_above_hull_meV_per_atom": 0, "magnetic_order": "none"}, "notes_on_the_results": {"notes": ["ε∞ is 8.01 and ε₀ is 9.97, and 1/ε∞ − 1/ε₀, as a mean over directions, is 0.0245. The longitudinal polar modes that screen most lie between 21 and 62 meV.", "Electrons, at Γ: the conductivity mass is 0.24, and α uses ⟨√m⟩² = 0.24. Summed over the polar modes, α is 0.26, and with a mean phonon of 34 meV the length √(ħ/2mω) is 21.6 Å. The polaron is bound by 8.8 meV, and its mass is 0.25.", "Holes, at the zone-boundary point k = (0.5, 0.5, 0): the conductivity mass is 0.76, and α uses ⟨√m⟩² = 0.78. Summed over the polar modes, α is 0.47, and with a mean phonon of 33 meV the length √(ħ/2mω) is 12.1 Å. The polaron is bound by 15.8 meV, and its mass is 0.82. Another valley at a point near k = (0.62, 0, 0), 0.05 eV further from the gap, is left out."]}, "run_times": {"this_property": ["r²SCAN DFPT Γ-point phonons, permittivity and Born charges with their ground state (8 atoms, 5×5×5 k-mesh, further k-points of its own for the field's response): 34 s on 16 vCPUs (AMD EPYC).", "r²SCAN single point with band energies, 5 runs (8 atoms, 75 k-points): from 8 s (bands at 7 k-points) to 13 s (bands at 49 k-points) on 4 vCPUs (AMD EPYC), summing to 50 s.", "Together these used 12 vCPU-minutes."]}}